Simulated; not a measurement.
{"formula": "PdCu6Sn", "space_group": "P-6m2", "property": "plasma frequency and Fermi velocity", "method": {"name": "r²SCAN", "program": "The DFT code and BoltzTraP2 26.3.1", "known_error": "In our tests on 28 metals, its plasma frequencies missed the measured ones by 13% in the median and were mostly too high, most of all in the magnets Fe and FeSn, at 1.7 and 2.6 times the measured."}, "notes": ["BoltzTraP2 interpolated the bands from 2508 irreducible k-points. The sums over the Fermi surface are at 300 K, without spin–orbit coupling. The plasma frequency is Drude's, unscreened. All electrons are taken to have one mean free path λ, which isn't calculated. Correlations that make electrons heavier are left out."], "values": {"plasma_frequency_eV": 5.69, "rms_fermi_velocity_1e5_m_per_s": 7.63, "resistivity_times_mean_free_path_1e-16_ohm_m2": 12.1, "lowest_plasma_frequency_eV": 5.24, "highest_plasma_frequency_eV": 6.49, "resistivity_times_mean_free_path_along_best_axis_1e-16_ohm_m2": 9.57, "resistivity_times_mean_free_path_along_worst_axis_1e-16_ohm_m2": 13.9}, "structure": {"cell": {"a": 5.315, "c": 4.29}, "sites": [["Pd", "1a", 0, 0, 0], ["Cu", "3j", 0.5088, 0.4912, 0], ["Cu", "3k", 0.8294, 0.1706, 0.5], ["Sn", "1d", "1/3", "2/3", 0.5]], "relaxed_in": "r²SCAN", "starting_structure": "a calculated one from the Alexandria database"}, "ground_state": {"method": "r²SCAN", "program": "dft", "energy_above_hull_meV_per_atom": 96, "magnetic_order": "none"}, "notes_on_the_results": {"notes": ["The plasma frequency is 5.24 eV in the ab plane and 6.49 along c, with a root mean square of 5.69. On their own k-mesh, these sums have 0.28 states per eV and atom at the Fermi level.", "The resistivity times λ is 13.9 × 10⁻¹⁶ Ω m² in the ab plane and 9.57 along c, with a harmonic mean of 12.1."]}, "run_times": {"this_property": ["r²SCAN single point with band energies, 2 runs (8 atoms, 576 k-points): 16 s (bands at 72 k-points) and 21 s (bands at 160 k-points) on 4 vCPUs (AMD EPYC).", "r²SCAN single point with band energies, 9 runs (8 atoms, 576 k-points): from 16 s (bands at 320 k-points) to 36 s (bands at 836 k-points) on 16 vCPUs, summing to 3.7 min.", "BoltzTraP2, band interpolation and Boltzmann transport, 5 runs (8 atoms, 4 bands): from 9 s (72 irreducible k-points) to 58 s (2,508 irreducible k-points) on 4 vCPUs (AMD EPYC), summing to 1.8 min.", "Together these used 68 vCPU-minutes."]}}